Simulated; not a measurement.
{"fragment": "Al(CH3CH(CH2)CH3)2Cp", "formula": "AlC13H23", "abbreviations": {"CH3CH(CH2)CH3": "isobutyl, C4H9", "Cp": "cyclopentadienyl, C5H5"}, "face": "NiAl(100)", "about": "Part of a network of reactions for the thermal atomic layer deposition of NiAl on itself. The slab was cut from the crystal at rev-vdW-DF2's lattice (a = 2.881 Å), and is 8.6 Å thick, with its lowest 57% of atoms held and Al outermost. In rev-vdW-DF2 its surface energy is 26% above that of the lowest face that was tried, (110), at chemical potentials midway between those of the film's equilibria with its two neighbouring solids. In rev-vdW-DF2's tests of this slab with Cl, CO and an adatom, a finer k-mesh than the energies' moved an energy of adsorption by up to 0.02 eV (1.4%), a wider cell (where the site was the same) by 0.007 eV (0.4%), and more held layers by 0.03 eV (1.9%), where the percentages are of those energies' mean size.", "method": "Plane-wave PAW DFT. rev-vdW-DF2 made the structures and vibrations, from starts that learned potentials proposed, and r²SCAN+rVV10, optB88-vdW and RPBE are single points on those structures. optB88-vdW is close kin to rev-vdW-DF2, so their agreement shows little, and RPBE has no dispersion, so it binds large fragments too weakly. A star marks what is adsorbed. Each fragment is alone in its cell on a clean face, where a film that grows is crowded and rough. Energies are electronic, with no zero-point energy unless they say so. The slab is Al72Ni54, with its lowest 72 atoms held, in a cell of 1.49 nm² by 30 Å, with a dipole correction. Its k-mesh is 2×2 shifted for structures and 3×3 shifted for energies, which are extrapolated from a Gaussian smearing of 0.2 eV. Each energy had a search for lower electronic states. rev-vdW-DF2's also tested for a magnet, and the other methods have spin only where it found one. Free molecules and solids were relaxed in rev-vdW-DF2 too, in cells and meshes of their own, and each method has one cutoff for them and the slab. Atoms count as bonded within 1.22 times the sum of their covalent radii plus 0.1 Å, and hollows of different stacking aren't told apart. Wavenumbers are with the slab held still, so by the reduced mass the stretch of a bond to one of its atoms is too low, by up to about half where that atom is much the lighter.", "search": "The learned potential PET-MAD relaxed 112 starts, which were made by docking it at random sites. It then tried 96 changes to the lowest. Another learned potential relaxed 144 more starts. DFT relaxed 5 of the proposed structures. Its state came from none of those searches' starts, but from a second search or a saddle's descent.", "known_errors": ["Against 9 binding energies of H, O and small molecules on Ru, Rh and Ir, derived from measurements, the mean absolute error was 0.33 eV (29% of the mean size) in rev-vdW-DF2, 0.49 (43%) in r²SCAN+rVV10, 0.33 (29%) in optB88-vdW and 0.29 (25%) in RPBE. In rev-vdW-DF2, all of them were too strong. RPBE's error is mostly that of NH₃ and two alkanes, which it binds too weakly or not at all. In rev-vdW-DF2, 7 differences between them of over 0.2 eV (0.61 on average) were 25% off, and 100% had the right sign. So rev-vdW-DF2 missed our pass mark (0.2 eV and 25%, with differences under 50% off and 85% right in sign). Trends between faces are barely tested. No measured case had a halogen, a precursor or a large ligand, or was on Mo or a compound.", "In all 26 whole reactions that were checked against tabulated enthalpies (of metal halides, carbonyls and RuO₄), all four methods put the way from the gaseous precursor to the film too far uphill, by a mean 1.6 to 1.9 eV a molecule (47% to 57% of the mean size). Their spread doesn't show this error, and how it's shared among the steps is unknown.", "A random 75 early fragments were searched again, about three times as hard and from another seed. In rev-vdW-DF2 that found a state over 0.1 eV lower (3% of a mean formation energy) in 6 of them, by at most 0.8 eV. The larger ones among them had had about 50 to 65 starts on PET-MAD, where later ones have 112."], "first_starts_that_became_something_else_on_PET-MAD": {"Al(CH3CH(CH2)CH3)(Cp)* + CH3CH(CH2)CH3*": 11, "Al(CH3CH(CH2)CH3)* + CH3CH(CH2)CH3* + (Cp)*": 3, "Al(CH3CH(CH2)CH3)2* + (Cp)*": 2, "Al(Cp)* + 2 CH3CH(CH2)CH3*": 2, "others": 2}, "adsorption_energy_eV": {"reaction": "Al(CH3CH(CH2)CH3)2Cp(g) → Al(CH3CH(CH2)CH3)2(Cp)*", "rev-vdW-DF2": -2.94, "r²SCAN+rVV10": -3.04, "optB88-vdW": -3.08, "RPBE": -0.83, "range": "2.25 eV, 91% of their mean size (0.14 eV without RPBE)", "signs": "agree"}, "formation_energy_eV": {"reaction": "Al(solid) + 13 CH4(g) → Al(CH3CH(CH2)CH3)2(Cp)* + 14.5 H2(g)", "rev-vdW-DF2": 7.95, "r²SCAN+rVV10": 9.23, "optB88-vdW": 7.58, "RPBE": 12.03, "range": "4.45 eV, 48% of their mean size (1.65 eV without RPBE)", "signs": "agree"}, "desorption": {"about": "Whole, by detailed balance with an ideal gas, assuming that every collision sticks with no barrier, on 15 sites a nm². It may react sooner. The adsorbate's atoms vibrate harmonically on a rigid slab, with imaginary modes and those under 50 cm⁻¹ raised to that, which understates the entropy of what is loosely bound.", "°C": [200, 300, 400], "rev-vdW-DF2_zero_point_change_on_adsorbing_eV": -0.1, "free_energy_of_adsorption_at_10_Pa_eV": {"rev-vdW-DF2": [-1.42, -1.08, -0.75], "r²SCAN+rVV10": [-1.51, -1.18, -0.84], "optB88-vdW": [-1.56, -1.22, -0.89], "RPBE": [0.69, 1.03, 1.36]}, "log10_rate_constant_per_s": {"rev-vdW-DF2": [-11.4, -5.8, -1.9], "r²SCAN+rVV10": [-12.4, -6.6, -2.6], "optB88-vdW": [-12.9, -7.0, -3.0], "RPBE": [11.1, 12.8, 13.9], "range": [24.0, 19.8, 16.9], "range_without_RPBE": [1.5, 1.2, 1.1]}}, "in_rev-vdW-DF2": {"bonded": "Al to 2 Al; C to 1 Al (×5)", "bonds_to_the_slab_Å": {"Al1–Al(s)": [2.64, 3.1], "C15–Al(s)": [2.1], "C28–Al(s)": [2.03], "C30–Al(s)": [2.05], "C32–Al(s)": [2.03], "C36–Al(s)": [2.04]}, "own_bonds_Å": {"Al1–C2": 2.0, "C2–C5": 1.54, "C5–C7": 1.53, "C5–C11": 1.53, "Al1–H16": 1.99, "C15–C18": 1.55, "C18–C20": 1.53, "C18–C24": 1.53, "C28–C30": 1.56, "C30–C32": 1.56, "Al1–C34": 2.01, "C32–C34": 1.54, "C28–C36": 1.55, "C34–C36": 1.54}, "bader_charge_e": "not given, as its basins were doubtful", "work_function_eV": {"clean": 4.24, "with_it": 4.1}, "largest_move_of_a_slab_atom_Å": 0.25, "wavenumbers_cm-1": "31 41 43 50 59 73 78 109 136 144 160 167 181 212 228 236 239 252 259 283 291 343 350 367 375 390 412 419 463 523 535 585 591 618 647 669 710 785 796 797 837 880 881 890 893 920 924 926 928 936 939 978 988 989 1002 1018 1034 1044 1057 1123 1132 1138 1141 1150 1172 1175 1182 1186 1214 1251 1281 1294 1304 1309 1337 1343 1347 1362 1366 1384 1408 1424 1427 1436 1443 1444 1447 1448 2756 2769 2787 2825 2850 2889 2890 2905 2911 2921 2923 2932 2935 2939 2940 2954 2965 2981 2986 2987 2993 2994 3000", "poses_and_their_eV_above_it_on_the_structures_mesh": [["Al to 2 Al; C to 1 Al (×5)", 0.0], ["Al to 4 Al; C to 1 Al (×6)", 0.34], ["C to 1 Al (×4)", 0.8], ["C to 1 Al (×4)", 0.87]], "structure_Å": "Al1 0.00 0.00 2.42; C2 -1.35 -0.26 3.87; H3 -0.89 -0.12 4.87; H4 -1.70 -1.31 3.84; C5 -2.57 0.67 3.74; H6 -2.99 0.54 2.72; C7 -3.69 0.30 4.73; H8 -3.34 0.42 5.77; H9 -4.57 0.95 4.59; H10 -4.01 -0.74 4.59; C11 -2.18 2.14 3.89; H12 -1.72 2.32 4.88; H13 -1.44 2.44 3.12; H14 -3.05 2.81 3.79; C15 1.23 -2.29 2.28; H16 0.81 -1.68 3.12; H17 2.30 -2.00 2.30; C18 1.09 -3.72 2.85; H19 1.37 -4.44 2.06; C20 -0.34 -4.03 3.28; H21 -1.07 -3.83 2.48; H22 -0.45 -5.09 3.58; H23 -0.63 -3.40 4.14; C24 2.07 -3.94 4.01; H25 3.11 -3.79 3.69; H26 1.87 -3.24 4.84; H27 1.99 -4.97 4.41; C28 2.82 3.13 1.86; H29 2.98 3.82 2.71; C30 3.87 1.97 1.89; H31 4.54 2.09 2.76; C32 3.03 0.65 2.00; H33 3.57 -0.11 2.58; C34 1.69 1.06 2.63; H35 1.85 1.22 3.73; C36 1.44 2.42 1.95; H37 0.69 3.05 2.45; Al(s) 0.82 -2.04 0.24; Al(s) -1.17 0.02 0.06; Al(s) 2.90 4.08 0.07; Al(s) 4.91 2.03 0.12; Al(s) 2.90 0.04 0.07; Al(s) 0.86 2.07 0.02"}, "notes_on_the_results": {"doubts": ["It is 0.34 eV higher in rev-vdW-DF2 in the lowest pose found with no bond past the usual limit.", "It has a ring that lies on the slab, and holds its Al by only one carbon, so it's well on the way to splitting."]}, "run_times": ["a search for a fragment's poses with the learned potential PET-MAD (163 atoms): 2,250 s on 16 vCPUs (Intel Xeon).", "relaxations with a learned potential, and not DFT (163 atoms): 33 s on one shared H100.", "rev-vdW-DF2 relaxation of a slab, 6 runs (126 to 163 atoms): 69 to 636 s each on 16 vCPUs (AMD EPYC, Intel Xeon).", "rev-vdW-DF2 single point on a slab, with a search for lower electronic states, 3 runs (126 to 163 atoms): 56 to 2,025 s each on 16 vCPUs (Intel Xeon).", "r²SCAN+rVV10 single point on a slab, with a search for lower electronic states, 2 runs (126 to 163 atoms): 351 to 369 s each on 16 vCPUs (AMD EPYC).", "optB88-vdW single point on a slab, with a search for lower electronic states, 2 runs (126 to 163 atoms): 158 to 435 s each on 16 vCPUs (AMD EPYC, Intel Xeon).", "RPBE single point on a slab, with a search for lower electronic states, 2 runs (126 to 163 atoms): 76 to 81 s each on 16 vCPUs (AMD EPYC).", "rev-vdW-DF2 force constants of an adsorbate by finite differences in the DFT code, 7 runs (163 atoms): 807 to 1,821 s each on 16 vCPUs (AMD EPYC, Intel Xeon)."]}